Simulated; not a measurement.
{"formula": "V3W", "space_group": "P4/mmm", "property": "orbital make-up of the electronic states", "method": {"name": "r²SCAN, with Löwdin's projections of the states", "program": "our DFT code", "known_error": "In our tests on 61 crystals, our DFT code and VASP agreed within 0.05 eV on a centre and 1 point on a share nine times in ten, but another choice of orbitals often changes a share by 10 to 60% of itself, and typically moves a centre by 0.1 eV, or by 0.3 for an early metal's d and 0.7 for a metal's p."}, "notes": ["Our DFT code projects the states on free atoms' orbitals, made orthogonal by Löwdin's method, and our own script averages over energy, so counts and shares are approximate.", "A shell's centre is the mean energy of the middle 80% of its filled states, over all its element's atoms, and its marks are the means around their 10% and 90% points. Its count includes its share of the bonds, so a formally empty shell has one too.", "Energies are from the Fermi level, and states are counted down to −17 eV. A shell may have gaps between its marks, so its centre is a mean and needn't be a level. Weight in a distant band can pull a mark far out, and the centre too.", "Densities of states are of both spins, and are converged to about 5%, except beside narrow peaks and in dips. Those at the Fermi level are averaged over about 0.1 eV, so beside a steep edge they take in its tail.", "The rest of the states lies in shells that aren't named, such as most elements' outer s, or in no orbital, as between the atoms. Most metals' empty p shells aren't projected on, so their neighbours' counts and shares take in part of that weight.", "These states are calculated without spin–orbit coupling, which would split W 5d.", "The remaining notes are on the crystal's structure and ground state.", "r²SCAN can give a metal moments that are too large, or that the real one lacks, and can choose the wrong order."], "values": {"filled_shells": {"V 3d": {"electrons_per_atom": 3.9, "centre_eV": -1.47, "lower_mark_eV": -3.3, "upper_mark_eV": -0.3}, "W 5d": {"electrons_per_atom": 5.1, "centre_eV": -2.22, "lower_mark_eV": -3.8, "upper_mark_eV": -0.7}}, "states_at_the_fermi_level_per_eV_per_atom": 1.21, "mean_states_per_eV_per_atom_in_ranges_from_the_fermi_level": {"−1.5 to 0 eV": 1.53, "−0.3 to 0 eV": 1.36, "0 to 0.3 eV": 1.16, "0 to 1.5 eV": 0.64}, "shares_at_the_fermi_level_percent": {"V 3d": 78, "W 5d": 9, "the rest": 13}, "states_at_the_fermi_level_per_eV_per_atom_of_its_element": {"V 3d": 1.26, "W 5d": 0.44}}, "structure": {"cell": {"a": 4.291, "c": 3.035}, "sites": [["V", "1a", 0, 0, 0], ["V", "2e", 0, 0.5, 0.5], ["W", "1c", 0.5, 0.5, 0]], "relaxed_in": "r²SCAN", "starting_structure": "a calculated one from the Alexandria database"}, "ground_state": {"method": "r²SCAN", "program": "our DFT code", "energy_above_hull_meV_per_atom": 7, "magnetic_order": "antiferromagnetic"}, "notes_on_the_results": {"notes": ["Within 1.5 eV of the Fermi level the density of states, per eV and atom and averaged over about 0.1 eV, is highest (1.84) at −0.60 eV. It stays above half of that from −2.08 to +0.33 eV, which reaches beyond those 1.5 eV. Within 1.5 eV of the Fermi level it is lowest (0.37) at +0.65 eV.", "The remaining notes are on the crystal's structure and ground state.", "Another structure of this formula, one built by analogy with a form of V₃Mo, in space group Fm-3m, lies 6 meV per atom below the crystal."]}, "run_times": {"this_property": ["Our DFT code, r²SCAN single point with density of states (8 atoms, 392 k-points, 2,535-point k-mesh for the density of states, spin-polarised): 37 s on 16 vCPUs (Intel Xeon)."]}}